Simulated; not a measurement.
{"formula": "SrRhZn4", "space_group": "Pmma", "property": "electric field gradients and quadrupole couplings", "method": {"name": "r²SCAN", "program": "dft", "known_error": "In our tests on 74 crystals, 83 quadrupole couplings of various elements lay typically 10% from the measured ones, and within 25% four times in five, though small ones can be far off."}, "notes": ["The gradients are for atoms at rest. Vzz is the tensor's principal value of largest size. A coupling is the size of eQVzz/h, for the isotope's tabulated quadrupole moment Q (Stone, IAEA, INDC(NDS)-0833, 2021). A site's number counts its element's sites in the structure's order."], "caution": "Some of these results are doubtful; see the notes after them.", "values": {"sites": {"Sr": {"Vzz_1e21_V_per_m2": -1.65, "asymmetry": 0.82, "isotope": "87Sr", "quadrupole_coupling_size_MHz": 12.2, "highest_NQR_line_MHz": 1.91}, "Rh": {"Vzz_1e21_V_per_m2": -6.11, "asymmetry": 0.48}, "Zn1": {"Vzz_1e21_V_per_m2": -11.6, "asymmetry": 0.13, "Vzz_axis": "towards a neighbouring Rh", "isotope": "67Zn", "quadrupole_coupling_size_MHz": 34.3, "highest_NQR_line_MHz": 10.3}, "Zn2": {"Vzz_1e21_V_per_m2": 4.73, "asymmetry": 0.6, "Vzz_axis": "along a", "isotope": "67Zn", "quadrupole_coupling_size_MHz": 13.9, "highest_NQR_line_MHz": 3.94}, "Zn3": {"Vzz_1e21_V_per_m2": 4.45, "asymmetry": 0.82, "Vzz_axis": "at 87° to its shortest bond (to Rh)", "isotope": "67Zn", "quadrupole_coupling_size_MHz": 13.1, "highest_NQR_line_MHz": 3.57}}}, "structure": {"cell": {"a": 7.839, "b": 4.018, "c": 7.349}, "sites": [["Sr", "2e", 0.25, 0, 0.4003], ["Rh", "2e", 0.25, 0, 0.803], ["Zn", "2a", 0, 0, 0], ["Zn", "2f", 0.25, 0.5, 0.0461], ["Zn", "4j", 0.0574, 0.5, 0.7411]], "relaxed_in": "r²SCAN", "starting_structure": "a guess, made by putting other elements into a known structure and scaling its cell"}, "ground_state": {"method": "r²SCAN", "program": "dft", "energy_above_hull_meV_per_atom": 50, "magnetic_order": "none"}, "notes_on_the_results": {"notes": ["At Sr and Rh, a coarser mesh of k-points may change the gradient by up to a quarter, or by 0.04 × 10²¹ V/m² where it is small.", "Where the asymmetry is near 1, Vzz's sign and axis say little."]}, "run_times": {"this_property": ["r²SCAN single point with electric field gradients, 2 runs (12 atoms): 11 s (400 k-points) and 18 s (792 k-points) on 16 vCPUs (AMD EPYC)."]}}